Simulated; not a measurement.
{"formula": "Ba3(PO4)2", "space_group": "R-3m", "property": "point defect", "of": {"defect": "Eu on Ba's site", "site": ["Ba", "3a", 0, 0, 0]}, "method": {"name": "HSE06 supercell at one k-point, with the atoms held where r²SCAN left them after a search in PBEsol, and corrected for its size", "program": "VASP 6.6.1, with our DFT code for the band gap and the permittivities, and pydefect 0.10.1 for the correction", "known_error": "Levels of a 4f shell weren't checked against measurement, but in r²SCAN Eu's lay 1.1 and 2.9 eV nearer the valence band, in two crystals, than an empirical model of spectra puts them."}, "notes": ["Where Eu has a partly filled d or f shell, its levels are less sure, since its structures and spins come from semilocal functionals, and a hybrid too can misplace such a shell. Spin–orbit coupling is left out, though it is strong in the f shell of Eu.", "Each charge's spin was set by Hund's rule. Only the nearest neighbours are listed, so longer bonds may be left out.", "The remaining notes are on the crystal's structure and ground state.", "The gap in r²SCAN is typically 20 to 30% too narrow, by our tests."], "caution": "Some of these results are doubtful; see the notes after them.", "structure": {"cell": {"a": 5.613, "c": 21.063}, "sites": [["Ba", "3a", 0, 0, 0], ["Ba", "6c", 0, 0, 0.2088], ["P", "6c", 0, 0, 0.4075], ["O", "6c", 0, 0, 0.3345], ["O", "18h", 0.1501, 0.8499, 0.5674]], "relaxed_in": "r²SCAN", "starting_structure": "a measured one from the Crystallography Open Database"}, "values": {"host_band_gap_eV": 7.0, "stable_charges": [1, 0], "transition_levels": [{"charges": "+1/0", "above_valence_band_eV": 2.33, "below_conduction_band_eV": 4.67}]}, "ground_state": {"method": "r²SCAN", "program": "our DFT code", "energy_above_hull_meV_per_atom": 0, "magnetic_order": "none"}, "notes_on_the_results": {"notes": ["Charges from +3 to −1 were calculated, in a supercell of 52 atoms whose images lie 9.6 Å apart. There, at one mean-value k-point, away from Γ, VASP relaxed 21 defect structures with PBEsol, and then, with r²SCAN, the best at each charge that the defect held. A relaxation stops, often at its first step in the second functional, once it is predicted to gain under 4 meV more in the first or 8 meV in the second, and that gain is counted. One that runs out of steps may have up to 50 meV left. The size correction (after Kumagai and Oba) uses a static permittivity of 9.8 to 15.7 by axis. Of two sites it is on the one that is lowest at a charge of +1, by 0.13 eV in PBEsol. Its other charges were started only there, and on another site its levels may differ.", "VASP then ran HSE06 on two of the defect's structures and on the perfect cell, with the atoms held. Those are the states that were stable in r²SCAN or might become so, with any other spin that lay lowest in PBEsol but that neither of the two could hold, and the hybrid hasn't tested any other charge. The valence-band top is the perfect cell's highest level, moved by r²SCAN's step from its k-point to the true top, and the gap of 7.0 eV is HSE06's by our DFT code.", "As the Fermi level rises through the gap, the defect's charge goes from +1 to 0. (+1/0) lies 2.33 eV above the valence-band top and 4.67 eV below the conduction-band bottom. No negative state was found to be stable in the gap.", "Counting from the valence-band top, the study from r²SCAN's energies, in the same gap, has (+1/0) at 2.51 eV.", "At a charge of +1, with six unpaired electrons and 99% of the atoms' spin on one Eu, it has 9 O at 2.48 to 3.14 Å, where Ba had 12 O at 2.75 to 3.24 Å (of which 3 O are now 3.48 to 3.66 Å away), and lies 0.3 Å off the site. At a charge of 0, with seven unpaired electrons and 100% of the atoms' spin on one Eu, it has 12 O at 2.63 to 3.37 Å, where Ba had 12 O at 2.75 to 3.24 Å.", "HSE06 often makes so wide a gap too narrow, by a few tenths of an eV or, in the widest, by over 2 eV, so levels may lie further from one edge or both than is given, and one just inside the true gap may be missed."]}, "run_times": {"this_property": ["Our DFT code, r²SCAN single point (13 atoms, 4×4×4 k-mesh): 9 s on 4 vCPUs (AMD EPYC).", "Our DFT code, HSE06 single point with band energies (13 atoms, 36 k-points, bands at 4 k-points): 43 s on 16 vCPUs (AMD EPYC).", "Our DFT code, r²SCAN single point with band energies (13 atoms, 108 k-points, bands at 4 k-points): 7 s on 4 vCPUs (AMD EPYC).", "Our DFT code, r²SCAN DFPT Γ-point phonons, permittivity and Born charges with their ground state (13 atoms, 4×4×4 k-mesh, further k-points of its own for the field's response): 19 s on 16 vCPUs (AMD EPYC).", "pydefect, finite-size charge corrections, 22 runs: 2 to 4 s each on 4 vCPUs (AMD EPYC), summing to 55 s.", "Its runs, timed or not, include those on the perfect crystal, and the semilocal search for the defect's structures."]}}